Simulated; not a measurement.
{"material": "I4₁md NbP(101) on C2/m CuAl(10-1)", "family": "joints between two conductors", "design": {"substrate": "CuAl", "film": "NbP", "fit": 1}, "method": "One abrupt interface between two stoichiometric slabs in vacuum, at 0 K, with the film strained to the substrate. Indices are on the axes of each space group's standard setting. Each crystal was relaxed beforehand in r²SCAN+rVV10 in VASP. The learned potential PET-MAD ranked its faces and endings, and with D3 chose the arrangement, and but for magnetic metals and some other magnets set the film's thinning and inner displacements and each slab's far face, which DFT holds as they are. r²SCAN+rVV10 in our DFT code (PAW, 480 eV, dipole correction) relaxed up to 6 Å on each side of the interface, and the same atoms of each slab alone, for up to three pairs of endings. The values are those of the pair with the highest work of separation less the cost of its two cuts, which is the potential's less what the bare slabs gain in DFT.", "check_against_measurements": {"summary": "The works were compared with published values for 30 pairs. The 6 pairs of solid elements, whose values rest on estimated surface energies, were 0.27 J/m² off (root mean square), but the 24 of a metal on a carbide, nitride or boride, mostly measured as liquid drops and then raised by 28% (the median by which the solid metals' calculated surface energies exceed their liquids' measured surface tensions), were 1.3 J/m² too high on average, and their differences hardly beat predicting none (1.15 against 1.26 J/m²). The work functions of 41 faces, nearly all of elements, were 0.31 eV off, and 0.11 eV too low on average. Works between other compounds, and the distance, are unchecked. About a fifth of the library was added after this comparison: most of its magnets, ordered alloys and semimetals, every crystal of over 24 atoms, and those with Pr, Nd or a noble gas.", "properties": {"work of separation": {"bar": "missed, with an error in a change of 1.18 J/m², against a bar of 0.45 and 1.44 for predicting no change", "least_change_taken_as_resolved": "1.45 J/m²"}, "contact potential": {"bar": "missed, with an error in a change of 0.41 eV, against a bar of 0.30 and 0.82 for predicting no change", "least_change_taken_as_resolved": "0.45 eV"}}}, "warnings": ["Nothing tests how far the two crystals would react in time, or whether this interface could be grown. Other faces, endings or oxygen contents can give very different values."], "caution": "Some of these results are doubtful; see the notes after them.", "substrate": {"formula": "CuAl", "space_group": "C2/m", "lattice_lengths_A": [11.932, 4.062, 6.834], "face": "(10-1)", "cells_in_the_ending": 1, "outer_planes_before_relaxing": "CuAl, Al at 0.5 Å, Cu₃Al at 1.3 Å, Al at 2.1 Å", "on_the_relaxed_bare_face": "each element's outermost atom lies at a depth of 0.0 Å for Al and 0.2 Å for Cu", "bare_work_function_eV": 4.53}, "film": {"formula": "NbP", "space_group": "I4_1md", "lattice_lengths_A": [3.334, 3.334, 11.399], "face": "(101)", "cells_in_the_ending": 1, "outer_planes_before_relaxing": "P, Nb at 0.5 Å, Nb at 1.3 Å, P at 2.4 Å", "on_the_relaxed_bare_face": "each element's outermost atom lies at a depth of 0.0 Å for P and 0.5 Å for Nb", "note": "The lattice lengths are the unstrained crystal's, and the bare levels the strained film's.", "bare_work_function_eV": 4.54}, "fit": "6 cells of NbP(101) on 3 of CuAl(10-1), with [010] along [101], in 119.4 Å² and 216 atoms; the film is strained by +2.6% and −2.1% in the plane and +0.1% along its normal", "values": {"work_of_separation_J_per_m2": 2.61, "shortest_distance_across_A": 2.24, "contact_potential_eV": 0.01}, "standard_errors": {"work_of_separation_J_per_m2": 0.02, "contact_potential_eV": 0.08, "shortest_distance_across_A": 0.04}, "definitions": {"work_of_separation_J_per_m2": "The energy to part the interface into two relaxed slabs, with the film still strained.", "shortest_distance_across_A": "The shortest distance between an atom of the substrate and one of the film.", "contact_potential_eV": "The film's work function less the substrate's, on the bare faces that join.", "standard_errors": "Rough allowances for tied endings, a field in a slab, charge in r²SCAN's bands or a semimetal's gap on the k-mesh. They aren't statistical, and leave out the method's own error."}, "search": ["the learned potential PET-MAD, with D3's dispersion, relaxed 48 placings of 6 pairs of endings, and has a work of separation of 3.06 J/m² for this one", "CuAl ends, before relaxing and in one cell of its face, in CuAl, Al at 0.5 Å, Cu₃Al at 1.3 Å, Al at 2.1 Å", "NbP ends, before relaxing and in one cell of its face, in P, Nb at 0.5 Å, Nb at 1.3 Å, P at 2.4 Å"], "other_endings": ["in the same DFT with CuAl ending in Al, CuAl at 0.9 Å, Al at 1.3 Å, Cu₃Al at 2.1 Å, which ranks 0.05 J/m² behind: contact potential +0.18 eV and work of separation 2.57 J/m², with a bare work function of 4.36 eV for CuAl and P–Al nearest across (its joined cell's furthest atom, of Al, moved 1.47 Å; less sure, for a rearranged joined cell and a rearranged bare slab)", "in the same DFT with CuAl ending in Cu, Al at 0.3 Å, Cu₃Al at 1.1 Å, Al at 1.9 Å, which ranks 0.21 J/m² behind: contact potential +0.15 eV and work of separation 2.44 J/m², with a bare work function of 4.39 eV for CuAl and P–Cu nearest across (its joined cell's furthest atom, of Cu, moved 1.22 Å; less sure, for a rearranged joined cell)", "another pair of endings ties with the first, in this ranking or in the potential's alone, so its values could have come first"], "bonding": "shortest distance across 2.24 Å (P–Cu, the film's atom first); contacts within 1.17 times their covalent radii and 0.7 Å of both atoms' shortest: P–Cu 5.9 per nm² at 2.24–2.61 Å, P–Al 5.9 per nm² at 2.31–2.63 Å, Nb–Al 11.7 per nm² at 2.58–3.31 Å, Nb–Cu 10.9 per nm² at 2.69–3.22 Å", "structure": {"cell_A": [[0.0, 9.795, 0.0], [-12.187, 0.0, 0.0], [0.0, 0.0, 40.32]], "symbols": "Al Cu Al Cu Cu Al Cu Al Cu Al Al Cu Al Cu Cu Al Cu Al Cu Al Al Cu Al Cu Cu Al Cu Al Cu Al Al Cu Al Cu Cu Al Cu Al Cu Al Al Cu Al Cu Cu Al Cu Al Cu Al Al Cu Al Cu Cu Al Cu Al Cu Al Al Cu Al Cu Cu Al Cu Al Cu Al Al Cu Al Cu Cu Al Cu Al Cu Al Al Cu Al Cu Cu Al Cu Al Cu Al Al Cu Al Cu Cu Al Cu Al Cu Al Al Cu Al Cu Cu Al Cu Al Cu Al Al Cu Al Cu Cu Al Cu Al Cu Al P Nb Nb P P Nb Nb P P Nb Nb P P Nb Nb P P Nb Nb P P Nb Nb P P Nb Nb P P Nb Nb P P Nb Nb P P Nb Nb P P Nb Nb P P Nb Nb P P Nb Nb P P Nb Nb P P Nb Nb P P Nb Nb P P Nb Nb P P Nb Nb P P Nb Nb P P Nb Nb P P Nb Nb P P Nb Nb P P Nb Nb P P Nb Nb P", "substrate_atoms": 120, "positions_from_the_learned_potential_A": [[-4.06, 8.26, 7.34], [-4.06, 1.04, 7.6], [-4.06, 3.6, 8.1], [-6.09, 2.34, 8.47], [-6.09, 4.84, 8.68], [-6.09, 9.75, 8.36], [-6.09, 7.39, 8.68], [-8.12, 6.13, 9.28], [-8.13, 8.74, 9.75], [-8.12, 1.43, 9.98], [-6.09, 3.33, 10.68], [-6.09, 5.99, 10.89], [-6.09, 8.63, 11.18], [-8.13, 7.27, 11.86], [-8.13, 9.79, 12.03], [-8.12, 4.9, 11.93], [-8.12, 2.54, 12.17], [-6.09, 1.21, 12.78], [-6.09, 3.84, 13.09], [-6.09, 6.44, 13.3], [-8.12, 8.28, 14.06], [-4.06, 1.08, 14.28], [-4.06, 3.71, 14.59], [-6.1, 2.38, 15.19], [-6.05, 4.9, 15.29], [-6.08, 0.04, 15.29], [-6.08, 7.46, 15.49], [-8.12, 6.11, 15.73], [-8.18, 9.05, 16.35], [-8.13, 1.71, 16.89], [-5.85, 3.39, 17.33], [-6.05, 5.89, 17.52], [-6.15, 8.74, 17.69], [-8.08, 7.21, 17.87], [-8.15, 9.0, 19.66], [-8.11, 4.69, 18.08], [-8.14, 2.52, 19.46], [-6.26, 1.02, 19.23], [-6.29, 4.13, 19.58], [-6.43, 7.04, 19.61], [-0.0, 8.26, 7.34], [-0.0, 1.04, 7.6], [-0.0, 3.6, 8.1], [-2.03, 2.34, 8.47], [-2.03, 4.84, 8.68], [-2.03, 9.75, 8.36], [-2.03, 7.39, 8.68], [-4.06, 6.13, 9.28], [-4.06, 8.74, 9.75], [-4.06, 1.43, 9.98], [-2.03, 3.33, 10.68], [-2.03, 5.99, 10.89], [-2.03, 8.63, 11.18], [-4.06, 7.27, 11.86], [-4.06, 9.79, 12.03], [-4.06, 4.9, 11.93], [-4.06, 2.54, 12.17], [-2.03, 1.21, 12.78], [-2.03, 3.84, 13.09], [-2.03, 6.44, 13.3], [-4.06, 8.28, 14.06], [-0.0, 1.08, 14.28], [-0.0, 3.71, 14.59], [-2.02, 2.38, 15.28], [-2.02, 4.91, 15.4], [-2.01, 0.01, 15.34], [-2.02, 7.43, 15.53], [-4.02, 6.09, 16.17], [-4.04, 8.79, 16.42], [-4.0, 1.53, 16.72], [-2.03, 3.41, 17.5], [-2.03, 5.95, 17.74], [-2.06, 8.64, 17.93], [-4.18, 7.34, 18.49], [-4.12, 0.0, 18.73], [-4.11, 5.01, 18.95], [-4.14, 2.55, 18.98], [-2.26, 1.13, 19.77], [-2.16, 3.89, 19.9], [-2.37, 6.79, 20.01], [-8.13, 8.26, 7.34], [-8.13, 1.04, 7.6], [-8.12, 3.6, 8.1], [-10.16, 2.34, 8.47], [-10.16, 4.84, 8.68], [-10.16, 9.75, 8.36], [-10.16, 7.39, 8.68], [-12.19, 6.13, 9.28], [-0.0, 8.74, 9.75], [-12.19, 1.43, 9.98], [-10.16, 3.33, 10.68], [-10.16, 5.99, 10.89], [-10.16, 8.63, 11.18], [-0.0, 7.27, 11.86], [-0.0, 9.79, 12.03], [-12.19, 4.9, 11.93], [-0.0, 2.54, 12.17], [-10.16, 1.21, 12.78], [-10.16, 3.84, 13.09], [-10.16, 6.44, 13.3], [0.0, 8.28, 14.06], [-8.12, 1.08, 14.28], [-8.12, 3.71, 14.59], [-10.16, 2.4, 15.25], [-10.2, 4.91, 15.37], [-10.22, 0.05, 15.42], [-10.16, 7.46, 15.56], [-0.01, 6.1, 16.24], [-0.01, 8.73, 16.52], [-0.07, 1.51, 16.76], [-10.41, 3.37, 17.46], [-10.21, 5.93, 17.71], [-10.14, 8.57, 18.02], [-0.02, 7.34, 18.77], [-0.02, 0.0, 18.82], [-12.18, 4.97, 18.96], [-0.03, 2.5, 19.05], [-9.97, 1.05, 19.36], [-9.84, 4.22, 19.69], [-9.22, 6.7, 19.91], [-0.72, 4.02, 32.98], [-4.74, 5.65, 31.76], [-1.31, 5.65, 31.11], [-3.21, 4.02, 30.64], [-12.13, 4.02, 29.73], [-3.68, 5.65, 28.71], [-0.4, 5.65, 27.88], [-2.27, 4.02, 27.39], [-11.16, 4.02, 26.57], [-2.72, 5.65, 25.52], [-11.61, 5.66, 24.69], [-1.3, 4.0, 24.24], [-4.08, 5.67, 23.41], [-1.77, 5.62, 22.4], [-4.42, 4.0, 21.59], [-0.3, 3.97, 21.2], [-6.81, 5.65, 32.98], [-10.83, 7.28, 31.76], [-7.4, 7.29, 31.11], [-9.31, 5.65, 30.64], [-6.04, 5.65, 29.73], [-9.78, 7.28, 28.71], [-6.49, 7.28, 27.88], [-8.36, 5.65, 27.39], [-5.07, 5.65, 26.57], [-8.82, 7.3, 25.51], [-5.54, 7.3, 24.69], [-7.42, 5.65, 24.18], [-10.18, 7.35, 23.38], [-7.88, 7.31, 22.31], [-10.77, 5.65, 21.71], [-6.31, 5.59, 21.39], [-0.72, 0.76, 32.98], [-4.74, 2.38, 31.76], [-1.31, 2.39, 31.11], [-3.21, 0.75, 30.64], [-12.13, 0.75, 29.73], [-3.68, 2.38, 28.71], [-0.4, 2.39, 27.88], [-2.27, 0.75, 27.39], [-11.16, 0.75, 26.57], [-2.72, 2.37, 25.52], [-11.61, 2.36, 24.69], [-1.31, 0.73, 24.21], [-4.08, 2.37, 23.4], [-1.77, 2.35, 22.36], [-4.48, 0.8, 21.52], [-0.23, 0.75, 21.08], [-6.81, 2.39, 32.98], [-10.83, 4.02, 31.76], [-7.4, 4.02, 31.11], [-9.31, 2.38, 30.64], [-6.04, 2.39, 29.73], [-9.78, 4.02, 28.71], [-6.49, 4.02, 27.88], [-8.36, 2.38, 27.39], [-5.07, 2.39, 26.57], [-8.81, 4.01, 25.52], [-5.53, 4.02, 24.69], [-7.43, 2.39, 24.15], [-10.19, 4.01, 23.44], [-7.95, 4.0, 22.27], [-10.61, 2.41, 21.6], [-6.34, 2.42, 21.19], [-0.72, 7.29, 32.98], [-4.74, 8.91, 31.76], [-1.31, 8.92, 31.11], [-3.21, 7.28, 30.64], [-12.13, 7.28, 29.73], [-3.68, 8.91, 28.71], [-0.4, 8.92, 27.88], [-2.27, 7.28, 27.39], [-11.16, 7.28, 26.57], [-2.73, 8.92, 25.5], [-11.62, 8.92, 24.7], [-1.31, 7.3, 24.2], [-4.1, 8.94, 23.37], [-1.8, 8.94, 22.33], [-4.5, 7.3, 21.56], [-0.32, 7.3, 21.13], [-6.81, 8.92, 32.98], [-10.83, 0.75, 31.76], [-7.4, 0.75, 31.11], [-9.31, 8.91, 30.64], [-6.04, 8.92, 29.73], [-9.78, 0.75, 28.71], [-6.49, 0.75, 27.88], [-8.36, 8.91, 27.39], [-5.07, 8.92, 26.57], [-8.83, 0.75, 25.49], [-5.54, 0.76, 24.68], [-7.41, 8.94, 24.16], [-10.19, 0.69, 23.33], [-7.92, 0.76, 22.23], [-10.59, 8.87, 21.37], [-6.33, 8.97, 21.15]], "relaxed_positions_A": [[-4.06, 8.26, 7.34], [-4.06, 1.04, 7.6], [-4.06, 3.6, 8.1], [-6.09, 2.34, 8.47], [-6.09, 4.84, 8.68], [-6.09, 9.75, 8.36], [-6.09, 7.39, 8.68], [-8.12, 6.13, 9.28], [-8.13, 8.74, 9.75], [-8.12, 1.43, 9.98], [-6.09, 3.33, 10.68], [-6.09, 5.99, 10.89], [-6.09, 8.63, 11.18], [-8.13, 7.27, 11.86], [-8.13, 9.79, 12.03], [-8.12, 4.9, 11.93], [-8.12, 2.54, 12.17], [-6.09, 1.21, 12.78], [-6.09, 3.84, 13.09], [-6.09, 6.44, 13.3], [-8.12, 8.28, 14.06], [-4.06, 1.08, 14.28], [-4.06, 3.71, 14.59], [-6.08, 2.4, 15.18], [-6.05, 4.92, 15.32], [-6.08, 0.05, 15.33], [-6.05, 7.47, 15.47], [-8.11, 6.15, 15.85], [-8.17, 8.91, 16.33], [-8.12, 1.54, 16.72], [-5.99, 3.36, 17.39], [-6.04, 5.95, 17.54], [-6.15, 8.74, 17.74], [-8.12, 7.29, 18.04], [-8.23, 8.85, 20.02], [-8.11, 4.9, 18.25], [-8.05, 2.62, 18.79], [-6.47, 0.89, 19.43], [-6.34, 4.06, 19.72], [-6.43, 7.01, 19.7], [-0.0, 8.26, 7.34], [-0.0, 1.04, 7.6], [-0.0, 3.6, 8.1], [-2.03, 2.34, 8.47], [-2.03, 4.84, 8.68], [-2.03, 9.75, 8.36], [-2.03, 7.39, 8.68], [-4.06, 6.13, 9.28], [-4.06, 8.74, 9.75], [-4.06, 1.43, 9.98], [-2.03, 3.33, 10.68], [-2.03, 5.99, 10.89], [-2.03, 8.63, 11.18], [-4.06, 7.27, 11.86], [-4.06, 9.79, 12.03], [-4.06, 4.9, 11.93], [-4.06, 2.54, 12.17], [-2.03, 1.21, 12.78], [-2.03, 3.84, 13.09], [-2.03, 6.44, 13.3], [-4.06, 8.28, 14.06], [0.0, 1.08, 14.28], [0.0, 3.71, 14.59], [-2.02, 2.4, 15.33], [-2.02, 4.91, 15.44], [-2.01, 0.02, 15.4], [-2.01, 7.44, 15.54], [-4.02, 6.11, 16.21], [-4.03, 8.78, 16.47], [-4.03, 1.57, 16.74], [-2.05, 3.43, 17.58], [-2.02, 5.98, 17.8], [-2.07, 8.72, 18.03], [-4.18, 7.38, 18.6], [-4.19, 0.07, 18.81], [-4.17, 5.04, 19.03], [-4.18, 2.59, 19.03], [-2.29, 1.17, 19.86], [-2.21, 3.91, 20.03], [-2.37, 6.78, 20.11], [-8.13, 8.26, 7.34], [-8.13, 1.04, 7.6], [-8.12, 3.6, 8.1], [-10.16, 2.34, 8.47], [-10.16, 4.84, 8.68], [-10.16, 9.75, 8.36], [-10.16, 7.39, 8.68], [-12.19, 6.13, 9.28], [-0.0, 8.74, 9.75], [-12.19, 1.43, 9.98], [-10.16, 3.33, 10.68], [-10.16, 5.99, 10.89], [-10.16, 8.63, 11.18], [-0.0, 7.27, 11.86], [-0.0, 9.79, 12.03], [-12.19, 4.9, 11.93], [-0.0, 2.54, 12.17], [-10.16, 1.21, 12.78], [-10.16, 3.84, 13.09], [-10.16, 6.44, 13.3], [0.0, 8.28, 14.06], [-8.12, 1.08, 14.28], [-8.12, 3.71, 14.59], [-10.18, 2.41, 15.29], [-10.18, 4.92, 15.42], [-10.22, 0.06, 15.47], [-10.19, 7.46, 15.55], [-0.02, 6.12, 16.28], [-0.01, 8.73, 16.61], [-0.06, 1.54, 16.81], [-10.29, 3.35, 17.55], [-10.24, 6.0, 17.74], [-10.12, 8.67, 18.13], [-0.02, 7.39, 18.92], [0.05, 0.11, 18.95], [-12.12, 4.98, 19.04], [-0.06, 2.56, 19.08], [-9.66, 1.09, 19.66], [-9.71, 4.03, 19.89], [-9.31, 6.64, 20.02], [-0.73, 3.96, 33.16], [-4.76, 5.58, 31.94], [-1.32, 5.59, 31.29], [-3.23, 3.95, 30.82], [-12.15, 3.95, 29.91], [-3.7, 5.59, 28.89], [-0.42, 5.59, 28.06], [-2.29, 3.95, 27.57], [-11.18, 3.95, 26.75], [-2.75, 5.59, 25.69], [-11.64, 5.6, 24.88], [-1.32, 3.94, 24.39], [-4.11, 5.6, 23.55], [-1.81, 5.54, 22.54], [-4.48, 3.94, 21.73], [-0.35, 3.93, 21.28], [-6.83, 5.59, 33.16], [-10.85, 7.22, 31.94], [-7.41, 7.22, 31.29], [-9.32, 5.58, 30.82], [-6.05, 5.59, 29.91], [-9.79, 7.22, 28.89], [-6.51, 7.22, 28.06], [-8.38, 5.59, 27.57], [-5.08, 5.59, 26.75], [-8.85, 7.23, 25.68], [-5.55, 7.22, 24.86], [-7.44, 5.58, 24.36], [-10.22, 7.26, 23.53], [-7.91, 7.23, 22.5], [-10.79, 5.55, 21.84], [-6.34, 5.55, 21.49], [-0.73, 0.69, 33.16], [-4.76, 2.32, 31.94], [-1.32, 2.32, 31.29], [-3.23, 0.69, 30.82], [-12.15, 0.69, 29.91], [-3.7, 2.32, 28.89], [-0.42, 2.32, 28.06], [-2.29, 0.69, 27.57], [-11.18, 0.69, 26.75], [-2.75, 2.31, 25.69], [-11.64, 2.3, 24.87], [-1.33, 0.67, 24.36], [-4.11, 2.31, 23.54], [-1.8, 2.31, 22.5], [-4.53, 0.76, 21.65], [-0.33, 0.65, 21.21], [-6.83, 2.32, 33.16], [-10.85, 3.95, 31.94], [-7.41, 3.96, 31.29], [-9.32, 2.32, 30.82], [-6.05, 2.32, 29.91], [-9.79, 3.95, 28.89], [-6.51, 3.95, 28.06], [-8.38, 2.32, 27.57], [-5.08, 2.32, 26.75], [-8.84, 3.95, 25.7], [-5.55, 3.95, 24.87], [-7.44, 2.33, 24.33], [-10.21, 3.94, 23.6], [-7.96, 3.95, 22.45], [-10.74, 2.35, 21.78], [-6.4, 2.36, 21.31], [-0.73, 7.22, 33.16], [-4.76, 8.85, 31.94], [-1.32, 8.85, 31.29], [-3.23, 7.22, 30.82], [-12.15, 7.22, 29.91], [-3.7, 8.85, 28.89], [-0.42, 8.85, 28.06], [-2.29, 7.22, 27.57], [-11.18, 7.22, 26.75], [-2.76, 8.85, 25.67], [-11.64, 8.85, 24.87], [-1.34, 7.23, 24.36], [-4.14, 8.89, 23.51], [-1.83, 8.85, 22.48], [-4.54, 7.24, 21.7], [-0.33, 7.22, 21.26], [-6.83, 8.85, 33.16], [-10.85, 0.69, 31.94], [-7.41, 0.69, 31.29], [-9.32, 8.85, 30.82], [-6.05, 8.85, 29.91], [-9.79, 0.69, 28.89], [-6.51, 0.69, 28.06], [-8.38, 8.85, 27.57], [-5.08, 8.85, 26.75], [-8.85, 0.69, 25.67], [-5.56, 0.7, 24.87], [-7.43, 8.87, 24.35], [-10.23, 0.64, 23.51], [-7.93, 0.67, 22.45], [-10.63, 8.85, 21.57], [-6.36, 8.89, 21.34]], "largest_force_eV_per_A": 0.029}, "notes_on_the_results": {"warnings": ["The joined cell has rearranged, moving an atom of Cu in CuAl by 1.5 Å, and another search could end elsewhere."]}, "run_times": ["structure search with the learned potential PET-MAD and D3 (216 atoms): 551 s on 16 vCPUs (AMD EPYC).", "r²SCAN+rVV10 relaxation of a slab in our DFT code, 7 runs (96 to 216 atoms): 66 to 919 s each on 16 vCPUs (AMD EPYC, Intel Xeon).", "r²SCAN+rVV10 single point of a slab in our DFT code, 3 runs (216 atoms): 341 to 487 s each on 60 vCPUs (AMD EPYC, Intel Xeon).", "r²SCAN+rVV10 single point of a slab in our DFT code, 4 runs (96 to 120 atoms): 41 to 314 s each on 16 vCPUs (AMD EPYC)."]}